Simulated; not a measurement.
{"step": "a step that breaks Si171–H283 and S284–H286 and forms Si171–H286, Si211–S284 and O264–H283, which the search gave in place of Si–H + H₂S → Si–SH + H₂", "site": "a dangling bond on Si, backed by three C", "place": "0.8 Å into the 4H-SiC from interface 1, the Si face, (0001), of 4H-SiC under SiO₂", "stack": "SiO₂ on the polar faces of 4H-SiC", "model": "The clean cell has 282 atoms and is 11.1 × 11.1 Å in the plane. It repeats 15 Å of 4H-SiC and 11 Å of amorphous SiO₂, with no vacuum. In the plane the 4H-SiC has r²SCAN's lattice constant (a = 3.078 Å). The film is one small, fully bonded network of about 2.2 g/cm³, which stands in for the glass. Interface 1 has 11 Si–O bonds to the film, with one C adatom on three Si. Interface 2 has eight C–Si and three C–O bonds to the film. The cell is one of 48 networks that were annealed by switching bonds under a model of springs, with eight H atoms on chosen sorts of site. The learned potential PET-MAD relaxed the lowest, and r²SCAN chose among eight for a low energy, a clean gap, a small field in the channel and a usual density. The cell was aged until 47 anneals and pushes with PET-MAD proposed nothing that r²SCAN put 0.01 eV lower. r²SCAN then relaxed its atoms and its period. A real interface has many local structures, and this is only one.", "method": "Plane-wave PAW DFT in our DFT code, with waves that fade out about a cutoff of 510 eV and end at 561, the one k-point (¼, ¼, ¼) and 0.01 eV of Gaussian smearing. A model of springs sketched routes for this step, with its possible partners and the sides from which they meet. PET-MAD and another learned potential followed those, and proposed 7 routes. The meta-GGA r²SCAN took a single point at each one's top, and relaxed the ends of each, with all atoms free in a fixed lattice. It ran a climbing-image nudged elastic band of five inner images on 3 of them, and the one with about the lowest top is given, with a preference for the named bonds and for low ends. The screened hybrid HSE06 then relaxed that route's ends and band again. The values in the double range-separated hybrid HISS are single points on HSE06's structures. The values in r²SCAN+rVV10 and the GGA RPBE are single points on r²SCAN's structures. The periodic images of each stage's fitted dipole are removed by this study's own model of layered dielectrics. Every functional's start, top and end were solved with a search for lower electronic states. This is one step at one site of one model, and another mechanism can be lower. The energies have no vibrations, tunnelling or temperature.", "known_errors": "Against 10 measured activation energies of H₂'s reaction with dangling bonds and of the H's loss, with zero-point terms, HSE06 was 0.35 eV off on average (16% of their size). That missed our marks, but beat predicting no change between like cases. The others' mean misses were: HISS 0.36 eV (17%), r²SCAN 0.39 eV (18%). At the Si and Ge of a channel, its barriers counted from H₂ in the gas were on average 0.33 eV too low (21%), and its energies to free an H atom 0.48 eV too high (18%). Some of the measured barriers count from H₂ dissolved in the oxide, which could move that first error by 0.1 eV (6%) either way. Those are all in Si, SiGe, SiC or SiO₂, and no other material's, passivant's or step's energy was checked. In 162 cases drawn at random, a wider search from another seed found a top over 0.1 eV lower in r²SCAN for 11, by up to 1.05 eV (65% of its barrier). In 124 cases, VASP's r²SCAN barrier on the same structures differed by 0.01 eV on average (0.9%).", "notes": ["The path was begun for the named step, so a more direct one between these ends can be much lower.", "In HSE06 the step between the relaxed ends differs from its name, as Si171–H286 also forms, Si211–S284 also forms, O264–H283 also forms, Si171–S284 is parted at both ends and H283–H286 is parted at both ends.", "In r²SCAN the step between the relaxed ends differs from its name, as Si171–H286 also forms, Si178–S284 also forms, Si211–S284 also forms, O264–H283 also forms, Si171–S284 is parted at both ends and H283–H286 is parted at both ends.", "The two paths differ in whether Si178–S284 changes, so some of the functionals' spread may come from that."], "conventions": "The reaction energy is the end's less the start's. Each is this route's own local minimum, with the reactants or the products side by side, and their lowest form can lie well under it. Atoms keep their numbers in the clean stack, but for added ones and the site's own H, which follow those, and z runs across the layers. Each near atom is given in one periodic image, so a bond may cross the cell's edge. An IAO charge is an atom's charge in our DFT code's intrinsic atomic orbitals.", "bonds_in_HSE06": {"broken": ["Si171–H283", "S284–H286"], "formed": ["Si171–H286", "Si211–S284", "O264–H283"]}, "barrier_eV": {"HSE06": 1.45, "HISS": 1.66, "r²SCAN": 1.42, "r²SCAN+rVV10": 1.4, "RPBE": 1.22}, "reverse_barrier_eV": {"HSE06": 0.55, "HISS": 0.62, "r²SCAN": 0.44, "r²SCAN+rVV10": 0.44, "RPBE": 0.45}, "reaction_energy_eV": {"HSE06": 0.9, "HISS": 1.04, "r²SCAN": 0.98, "r²SCAN+rVV10": 0.96, "RPBE": 0.77}, "eV over the neutral passivated site alone and H₂S in the gas": {"start": {"HSE06": 0.96, "HISS": 0.84, "r²SCAN": 0.72, "r²SCAN+rVV10": 0.35, "RPBE": 1.71}, "top": {"HSE06": 2.41, "HISS": 2.5, "r²SCAN": 2.14, "r²SCAN+rVV10": 1.74, "RPBE": 2.93}, "end": {"HSE06": 1.86, "HISS": 1.88, "r²SCAN": 1.7, "r²SCAN+rVV10": 1.31, "RPBE": 2.48}}, "agreement_of_the_functionals": {"spread_of_the_barrier": "0.44 eV, or 30% of HSE06's barrier", "all_give_the_reaction_energy_one_sign": true}, "paths": {"HSE06": {"distance_along_it_angstrom": [0.0, 1.1, 2.26, 3.43, 4.44, 5.41, 6.45], "uncorrected_energy_eV": [0.0, 0.05, 0.09, 0.43, 1.45, 0.95, 0.9], "lengths_angstrom": {"Si171–H283": [1.46, 1.46, 1.46, 1.47, 1.83, 2.47, 3.3], "Si171–S284": [3.9, 3.82, 3.57, 3.39, 3.56, 3.48, 3.48], "Si171–H286": [4.47, 3.81, 2.96, 2.23, 1.7, 1.48, 1.45], "Si211–S284": [2.66, 3.01, 3.01, 2.58, 2.38, 2.27, 2.25], "O264–H283": [2.16, 2.16, 2.19, 2.14, 1.65, 1.0, 0.97], "H283–H286": [3.11, 2.49, 1.77, 1.31, 0.81, 1.22, 1.87], "S284–H286": [1.33, 1.34, 1.34, 1.37, 2.38, 2.72, 2.71]}}, "r²SCAN": {"distance_along_it_angstrom": [0.0, 0.93, 1.96, 2.22, 3.26, 4.14, 5.2], "uncorrected_energy_eV": [0.0, 0.04, 0.1, 0.11, 0.56, 1.42, 0.98], "lengths_angstrom": {"Si171–H283": [1.46, 1.46, 1.46, 1.46, 1.5, 1.83, 2.5], "Si171–S284": [3.92, 3.78, 3.56, 3.55, 3.35, 3.57, 3.5], "Si171–H286": [4.28, 3.65, 2.83, 2.75, 2.14, 1.72, 1.48], "Si178–S284": [3.3, 2.91, 2.56, 2.52, 2.52, 2.42, 2.55], "Si211–S284": [2.83, 3.04, 3.01, 2.97, 2.53, 2.41, 2.28], "O264–H283": [2.17, 2.17, 2.19, 2.19, 2.11, 1.68, 1.01], "H283–H286": [2.92, 2.34, 1.67, 1.62, 1.21, 0.8, 1.23], "S284–H286": [1.34, 1.34, 1.35, 1.35, 1.43, 2.39, 2.77]}}}, "hydrogen's_vibrations_in_r²SCAN": {"moving_atoms_with_all_others_held": ["H283", "H286"], "harmonic_modes_per_cm": {"start": [447, 775, 858, 896, 2361, 2674], "top": ["480i", 434, 739, 967, 1284, 3472], "end": [513, 764, 1000, 1273, 2247, 2830]}, "zero_point_energy_to_add_eV": {"barrier": {"H": -0.069, "D": -0.049}, "reverse_barrier": {"H": -0.107, "D": -0.076}, "reaction_energy": {"H": 0.038, "D": 0.027}}}, "rates": {"about": "Estimates as (kT/h) exp(−barrier/kT), with any zero-point term above, and with no entropy or tunnelling. They are for atoms that already lie as at that end, so the supply of a reactant isn't in them. A barrier under 0.15 eV has none, nor has a path with no top between its ends, or an end that is held or that lies over a dip. The isotope ratio is from the harmonic partition functions of the modes above. An error of 0.1 eV is a factor of 18 at 125 °C, and of 6 at 400 °C.", "forward at 125 °C": {"log10_per_second": {"HSE06": -4.6, "HISS": -7.2, "r²SCAN": -4.2, "r²SCAN+rVV10": -3.9, "RPBE": -1.7}, "spread_in_decades": 5.5, "rate_over_that_with_D_for_every_moving_H": 1.9}, "forward at 400 °C": {"log10_per_second": {"HSE06": 2.8, "HISS": 1.2, "r²SCAN": 3.0, "r²SCAN+rVV10": 3.2, "RPBE": 4.5}, "spread_in_decades": 3.3, "rate_over_that_with_D_for_every_moving_H": 1.6}, "reverse at 125 °C": {"log10_per_second": {"HSE06": 7.3, "HISS": 6.4, "r²SCAN": 8.7, "r²SCAN+rVV10": 8.7, "RPBE": 8.6}, "spread_in_decades": 2.3, "rate_over_that_with_D_for_every_moving_H": 2.4}, "reverse at 400 °C": {"log10_per_second": {"HSE06": 9.8, "HISS": 9.3, "r²SCAN": 10.7, "r²SCAN+rVV10": 10.7, "RPBE": 10.6}, "spread_in_decades": 1.4, "rate_over_that_with_D_for_every_moving_H": 1.7}}, "electrons_in_HSE06": {"gap of 4H-SiC, eV": 3.13, "start": {"iao_charges": {"H283": -0.11, "S284": -0.11, "H285": 0.13, "H286": 0.14, "Si171": 0.9}, "localised orbitals over the valence edge of 4H-SiC": [{"eV": -0.73, "spin": "both", "filling": 1.0, "largest_shares": {"S284": 0.23}}]}, "top": {"iao_charges": {"H283": 0.14, "S284": -0.3, "H285": 0.13, "H286": 0.09, "Si171": 1.08}}, "end": {"iao_charges": {"H283": 0.43, "S284": -0.3, "H285": 0.12, "H286": -0.16, "Si171": 0.92}, "localised orbitals over the valence edge of 4H-SiC": [{"eV": -0.65, "spin": "both", "filling": 1.0, "largest_shares": {"S284": 0.25, "C160": 0.04}}]}}, "ends_in_HSE06": {"start": [{"atom": "H283", "bonds_angstrom": {"Si171": 1.456}}, {"atom": "S284", "bonds_angstrom": {"H286": 1.334, "H285": 1.345}, "bond_angles_degrees": [92.1]}, {"atom": "H285", "bonds_angstrom": {"S284": 1.345}}, {"atom": "H286", "bonds_angstrom": {"S284": 1.334}}, {"atom": "Si171", "bonds_angstrom": {"H283": 1.456, "C156": 1.883, "C153": 1.892, "C155": 1.899}, "bond_angles_degrees": [104.0, 106.9, 109.1, 112.0, 112.1, 112.5]}], "end": [{"atom": "H283", "bonds_angstrom": {"O264": 0.971}}, {"atom": "S284", "bonds_angstrom": {"H285": 1.343, "Si211": 2.245}, "bond_angles_degrees": [112.8]}, {"atom": "H285", "bonds_angstrom": {"S284": 1.343}}, {"atom": "H286", "bonds_angstrom": {"Si171": 1.449}}, {"atom": "Si171", "bonds_angstrom": {"H286": 1.449, "C153": 1.878, "C156": 1.883, "C155": 1.896}, "bond_angles_degrees": [102.8, 105.2, 109.8, 112.4, 112.9, 113.3]}]}, "near_atoms_in_HSE06_angstrom": {"start": {"H286": [-0.7, -0.69, 2.81], "H283": [0.55, 0.05, 0.05], "Si171": [0.68, -0.02, -1.4], "C153": [-1.04, -0.55, -1.98], "O264": [1.77, -0.33, 1.79], "S284": [-1.01, -1.5, 1.79], "O277": [-2.34, 0.89, 0.17], "H285": [-1.57, -0.5, 1.09], "Si179": [-2.27, 0.74, -1.46], "C156": [1.12, 1.71, -2.0], "Si211": [1.61, -1.95, 1.81], "C155": [2.03, -1.23, -1.93], "Si178": [-1.66, -2.3, -1.45], "Si220": [2.34, 1.17, 1.82], "O241": [2.57, 1.87, 0.36], "O226": [1.36, -2.68, 0.36], "Si168": [1.52, -2.91, -1.25], "O236": [1.33, 2.01, 2.78], "Si174": [2.8, 2.13, -1.26], "Si194": [-3.41, 1.93, 0.85], "Si138": [-1.01, -0.53, -3.89], "O281": [0.9, -2.52, 3.17], "C181": [-3.17, -2.71, -0.17], "Si141": [1.14, 1.71, -3.87], "H182": [-3.22, -2.69, 0.91], "Si140": [2.01, -1.25, -3.83], "O247": [-3.03, -0.58, 3.57]}, "top, those over 0.1 Å from the start": {"H286": [0.0, 0.0, 0.0], "H283": [0.76, 0.09, 0.26], "Si171": [0.66, -0.02, -1.57], "O264": [1.66, -0.27, 1.6], "S284": [-0.75, -2.02, 1.01], "H285": [-1.59, -1.14, 1.58], "Si211": [1.5, -1.94, 1.78], "Si178": [-1.66, -2.29, -1.23], "O226": [1.64, -2.81, 0.36], "O281": [0.86, -2.39, 3.22], "C181": [-3.34, -2.72, -0.13], "H182": [-3.46, -2.72, 0.94], "O247": [-2.9, -0.62, 3.43]}, "end, those over 0.1 Å from the start": {"H286": [0.57, 0.14, 0.0], "H283": [0.59, 0.01, 1.86], "O264": [1.53, -0.23, 1.88], "S284": [-0.7, -2.0, 1.06], "H285": [-1.46, -1.16, 1.79], "Si211": [1.42, -2.12, 1.79], "Si178": [-1.67, -2.27, -1.32], "Si220": [2.38, 1.28, 1.81], "O226": [1.64, -2.88, 0.33], "O281": [0.84, -2.56, 3.26], "C181": [-3.29, -2.7, -0.16], "H182": [-3.38, -2.69, 0.92], "O247": [-2.89, -0.63, 3.43]}}, "other_routes_in_r²SCAN": ["Its top lies 0.12 eV over the given one's, and in it Si171–H283 doesn't change as named, O264–H286 also forms, Si171–S284 doesn't change as named and H283–H286 doesn't change as named.", "Its top lies 0.13 eV over the given one's, and in it Si171–H286 also forms, Si211–S284 also forms, O264–H283 also forms, Si171–S284 doesn't change as named and H283–H286 doesn't change as named."], "run_times": ["r²SCAN relaxation in our DFT code (282 atoms): 48 s on 16 vCPUs (AMD EPYC).", "r²SCAN single point with a search for lower states in our DFT code, 4 runs (282 to 285 atoms): 100 to 328 s each on 16 vCPUs (AMD EPYC, Intel Xeon).", "sketches of the reaction's routes from a model of springs: 7 s on 2 vCPUs (AMD EPYC).", "searches for saddles and their ends with a learned potential, and not DFT (285 atoms): 128 s on one shared H100.", "r²SCAN single point in our DFT code, 7 runs (285 atoms): 37 to 252 s each on 16 vCPUs (AMD EPYC, Intel Xeon, Intel Xeon 6975P-C).", "r²SCAN relaxation of a reaction's end in our DFT code, 14 runs (285 atoms): 90 to 696 s each on 16 vCPUs (AMD EPYC, AMD EPYC 9755, Intel Xeon).", "search of the reaction's routes with the learned potential PET-MAD (285 atoms): 1,190 s on 16 vCPUs (AMD EPYC).", "r²SCAN elastic band in our DFT code, 3 runs (285 atoms): 1,147 to 1,949 s each on 16 vCPUs (Intel Xeon, Intel Xeon 6975P-C).", "HSE06 relaxation in our DFT code (282 atoms): 221 s on 16 vCPUs (AMD EPYC).", "HSE06 single point with a search for lower states in our DFT code (282 atoms): 29 s on one H200.", "HSE06 relaxation of a reaction's end in our DFT code, 2 runs (285 atoms): 738 to 1,031 s each on 16 vCPUs (Intel Xeon).", "HSE06 elastic band in our DFT code (285 atoms): 2,553 s on 32 vCPUs (Intel Xeon).", "HSE06 single point with a search for lower states in our DFT code, 3 runs (285 atoms): 520 to 920 s each on 32 vCPUs (AMD EPYC, Intel Xeon).", "HISS single point with a search for lower states in our DFT code, 3 runs (285 atoms): 445 to 608 s each on 32 vCPUs (AMD EPYC, Intel Xeon).", "HISS single point with a search for lower states in our DFT code (282 atoms): 53 s on one H200.", "RPBE single point with a search for lower states in our DFT code, 4 runs (282 to 285 atoms): 92 to 174 s each on 16 vCPUs (AMD EPYC, Intel Xeon).", "r²SCAN+rVV10 single point with a search for lower states in our DFT code, 4 runs (282 to 285 atoms): 80 to 444 s each on 16 vCPUs (AMD EPYC, Intel Xeon).", "r²SCAN displacements of hydrogen in our DFT code, 3 runs (285 atoms): 218 to 1,019 s each on 16 vCPUs (AMD EPYC, Intel Xeon)."]}